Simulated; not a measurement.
{"formula": "CuGaGeTe4", "space_group": "I-4", "property": "infrared spectrum", "method": {"name": "r²SCAN+rVV10, from the harmonic vibrations at Γ and the Born charges, with the response to a field in r²SCAN", "program": "dft", "known_error": "In our tests of r²SCAN on 200 measured infrared and Raman lines of 41 crystals, half of the frequencies were within 1.6% and nine in ten within 7%, soft ones worst, but no intensity was compared with a measurement."}, "notes": ["By symmetry, the optical modes are 3A, seen in Raman spectra alone; and 5B + 5E, seen in both Raman and infrared spectra.", "Only a few kinds of bond are examined in naming a mode's motion, so it may also stretch others.", "The lines are at their harmonic, transverse frequencies. Stability away from Γ wasn't calculated. Intensities are areas, averaged over directions and for a mole of the formula as it's written. A relative one has the largest as 100, and is null where symmetry forbids the line. Brackets give the direction of the field that is absorbed. Only the main shares of the kinetic energy are given.", "The remaining notes are on the crystal's structure and ground state.", "r²SCAN+rVV10 puts Cu's and Ag's filled d levels too high, so such a compound's gap is typically 0.6 to 1.1 eV too narrow, and can close.", "With spin–orbit coupling a gap in r²SCAN+rVV10 is usually too narrow, so it needn't be nearer the real one than the gap without."], "caution": "Some of these results are doubtful; see the notes after them.", "values": {"infrared_active_lines": 10, "strongest_line_cm-1": 204, "its_intensity_km_per_mol": 219, "total_intensity_km_per_mol": 752, "highest_polar_longitudinal_frequency_cm-1": 232, "lines": [{"frequency_cm-1": 59, "symmetry": "E (⊥ c)", "relative_intensity": 3, "raman_active": true, "kinetic_energy": "Te 72%"}, {"frequency_cm-1": 78, "symmetry": "E (⊥ c)", "relative_intensity": 2, "raman_active": true, "kinetic_energy": "Te 69%"}, {"frequency_cm-1": 80, "symmetry": "B (∥ c)", "relative_intensity": 9, "raman_active": true, "kinetic_energy": "Te 56%, Cu 24%"}, {"frequency_cm-1": 101, "symmetry": "B (∥ c)", "relative_intensity": 3, "raman_active": true, "kinetic_energy": "Te 73%, Ga 22%"}, {"frequency_cm-1": 107, "symmetry": "A", "relative_intensity": null, "raman_active": true, "kinetic_energy": "Te 100%"}, {"frequency_cm-1": 133, "symmetry": "A", "relative_intensity": null, "raman_active": true, "kinetic_energy": "Te 100%"}, {"frequency_cm-1": 145, "symmetry": "A", "relative_intensity": null, "raman_active": true, "kinetic_energy": "Te 100%"}, {"frequency_cm-1": 154, "symmetry": "E (⊥ c)", "relative_intensity": 12, "raman_active": true, "kinetic_energy": "Cu 68%, Te 30%", "motion": "stretches Cu–Te"}, {"frequency_cm-1": 162, "symmetry": "B (∥ c)", "relative_intensity": 11, "raman_active": true, "kinetic_energy": "Cu 64%, Te 35%", "motion": "stretches Cu–Te"}, {"frequency_cm-1": 184, "symmetry": "B (∥ c)", "relative_intensity": 83, "raman_active": true, "kinetic_energy": "Ga 60%, Te 39%"}, {"frequency_cm-1": 204, "symmetry": "E (⊥ c)", "relative_intensity": 100, "raman_active": true, "kinetic_energy": "Ga 52%, Te 32%, Ge 16%"}, {"frequency_cm-1": 219, "symmetry": "E (⊥ c)", "relative_intensity": 92, "raman_active": true, "kinetic_energy": "Ge 56%, Te 26%, Ga 19%", "motion": "stretches Ge–Te"}, {"frequency_cm-1": 229, "symmetry": "B (∥ c)", "relative_intensity": 29, "raman_active": true, "kinetic_energy": "Ge 71%, Te 25%", "motion": "stretches Ge–Te"}]}, "structure": {"cell": {"a": 5.891, "c": 11.668}, "sites": [["Cu", "2a", 0, 0, 0], ["Ga", "2c", 0, 0.5, 0.25], ["Ge", "2b", 0, 0, 0.5], ["Te", "8g", 0.2271, 0.2667, 0.868]], "relaxed_in": "r²SCAN+rVV10", "starting_structure": "a calculated one, made by putting other elements into a structure from the Materials Project or the Crystallography Open Database and relaxing it with the learned potential PET-OMat"}, "ground_state": {"method": "r²SCAN+rVV10", "program": "dft", "energy_above_hull_meV_per_atom": 0, "magnetic_order": "none"}, "notes_on_the_results": {"notes": ["The second strongest line, at 219 cm⁻¹, is 92% as strong as the strongest, so a small error could make them change places.", "The Born charges, as means over directions and each element's atoms, are 0.60 for Cu, 2.59 for Ga, 2.37 for Ge and −1.39 for Te. A line's dipole needn't follow from the mean Born charges, since their principal values run from −2.07 to −0.61 for Te.", "Spin–orbit coupling more than halves the gap in r²SCAN+rVV10, so these values, which leave it out, may be far off."]}, "run_times": {"this_property": ["r²SCAN+rVV10 finite-difference Γ-point phonons with their ground state (7 atoms, 200 k-points): 97 s on 16 vCPUs (AMD EPYC).", "r²SCAN DFPT permittivity and Born charges with their ground state (7 atoms, 200 k-points, 600-point k-mesh for the density and further k-points of its own for the field's response): 9.3 min on 4 vCPUs (Intel Xeon 6975P-C).", "Together these used 63 vCPU-minutes."]}}